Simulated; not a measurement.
{"formula": "SrIn2Cl8", "space_group": "P2/c", "property": "electric field gradients and quadrupole couplings", "method": {"name": "r²SCAN+rVV10", "program": "dft", "known_error": "In our tests on 74 crystals, 83 quadrupole couplings of various elements lay typically 10% from the measured ones, and within 25% four times in five, though small ones can be far off."}, "notes": ["The gradients are for atoms at rest. Vzz is the tensor's principal value of largest size. A coupling is the size of eQVzz/h, for the isotope's tabulated quadrupole moment Q (Stone, IAEA, INDC(NDS)-0833, 2021). A site's number counts its element's sites in the structure's order.", "Spin–orbit coupling is left out, which can move the gradients at and beside In. In our tests it moved some heavy elements' by next to nothing, and Bi's in Bi₂Se₃ by over half.", "The remaining notes are on the crystal's structure and ground state.", "The gap of a halide in r²SCAN+rVV10 is typically 25 to 35% too narrow, by our tests."], "caution": "The crystal's structure or ground state is in some doubt; see the notes after the results.", "values": {"sites": {"Sr": {"Vzz_1e21_V_per_m2": 1.55, "asymmetry": 0.31, "isotope": "87Sr", "quadrupole_coupling_size_MHz": 11.4, "highest_NQR_line_MHz": 1.89}, "In": {"Vzz_1e21_V_per_m2": -5.61, "asymmetry": 0.61, "isotope": "115In", "quadrupole_coupling_size_MHz": 105, "highest_NQR_line_MHz": 16.9}, "Cl1": {"Vzz_1e21_V_per_m2": 14.8, "asymmetry": 0.22, "Vzz_axis": "towards a neighbouring In", "isotope": "35Cl", "quadrupole_coupling_size_MHz": 29.3, "highest_NQR_line_MHz": 14.7}, "Cl2": {"Vzz_1e21_V_per_m2": 16.3, "asymmetry": 0.11, "Vzz_axis": "towards a neighbouring In", "isotope": "35Cl", "quadrupole_coupling_size_MHz": 32.2, "highest_NQR_line_MHz": 16.1}, "Cl3": {"Vzz_1e21_V_per_m2": 17.0, "asymmetry": 0.28, "Vzz_axis": "towards a neighbouring In", "isotope": "35Cl", "quadrupole_coupling_size_MHz": 33.6, "highest_NQR_line_MHz": 17.0}, "Cl4": {"Vzz_1e21_V_per_m2": 15.7, "asymmetry": 0.26, "Vzz_axis": "towards a neighbouring In", "isotope": "35Cl", "quadrupole_coupling_size_MHz": 31.0, "highest_NQR_line_MHz": 15.7}}}, "structure": {"cell": {"a": 6.655, "b": 7.184, "c": 13.505, "beta": 93.99}, "sites": [["Sr", "2e", 0, 0.1957, 0.25], ["In", "4g", 0.1687, 0.2453, 0.9127], ["Cl", "4g", 0.1604, 0.133, 0.6371], ["Cl", "4g", 0.1999, 0.3615, 0.078], ["Cl", "4g", 0.2821, 0.5031, 0.3177], ["Cl", "4g", 0.3442, 0.0364, 0.3816]], "relaxed_in": "r²SCAN+rVV10", "starting_structure": "a guess, made by putting other elements into another crystal's structure, and relaxing or resizing it with learned potentials"}, "ground_state": {"method": "r²SCAN+rVV10", "program": "dft", "energy_above_hull_meV_per_atom": 76, "magnetic_order": "none"}, "notes_on_the_results": {"notes": ["By Löwdin's projections, Cl2's p orbital along the axis of Vzz holds 1.63 electrons, and the two across it 1.90 each on average; Cl3's p orbital along the axis of Vzz holds 1.63 electrons, and the two across it 1.90 each on average; Cl4's p orbital along the axis of Vzz holds 1.64 electrons, and the two across it 1.89 each on average. These counts move charge from anions to cations, so they compare only between sites with like neighbours, and to about 0.03 electron. In our tests such counts followed large changes of a gradient, but not always those of about 10%.", "The remaining notes are on the crystal's structure and ground state.", "The crystal's relaxation moved far from the starting structure."]}, "run_times": {"this_property": ["r²SCAN+rVV10 single point with electric field gradients (22 atoms, 64 k-points): 17 s on 16 vCPUs (Intel Xeon).", "r²SCAN+rVV10 single point (22 atoms, 64 k-points): 12 s on 16 vCPUs (AMD EPYC).", "Together these used 7.7 vCPU-minutes."]}}